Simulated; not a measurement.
{"formula": "Tl2Pb(SeO4)2", "space_group": "R-3m", "property": "effective masses", "method": {"name": "r²SCAN+rVV10 without spin–orbit coupling or phonons, as the bare bands' conductivity masses, averaged over each edge's carriers at 300 K", "program": "The DFT code and BoltzTraP2 26.3.1", "known_error": "Without spin–orbit coupling, masses in compounds of Tl, Pb, Bi, Po or At can be far off, and in our tests on two lead chalcogenides were about four times the measured ones or more."}, "notes": ["A carrier's mass is the harmonic mean over directions.", "The distance to the next band is the least at one k-point, among the states within 0.1 eV of the edge.", "Spin–orbit coupling on its heavy atoms can change the masses markedly.", "Coordinates of k are in the reciprocal axes of the conventional cell.", "The remaining notes are on the crystal's structure and ground state.", "The gap in r²SCAN+rVV10 is typically 20 to 30% too narrow, by our tests.", "With spin–orbit coupling a gap in r²SCAN+rVV10 is usually too narrow, so it needn't be nearer the real one than the gap without."], "structure": {"cell": {"a": 5.724, "c": 21.971}, "sites": [["Tl", "6c", 0, 0, 0.2002], ["Pb", "3a", 0, 0, 0], ["Se", "6c", 0, 0, 0.3965], ["O", "6c", 0, 0, 0.3218], ["O", "18h", 0.157, 0.843, 0.5779]], "relaxed_in": "r²SCAN+rVV10", "starting_structure": "a calculated one from the Materials Cloud three-dimensional crystals database, as copied in the data set Massive Atomic Diversity"}, "values": {"electron_mass_mₑ": 0.69, "electron_masses_by_direction_mₑ": {"in the ab plane": 0.84, "along c": 0.51}, "electron_density_of_states_mass_mₑ": 1.1, "effective_density_of_conduction_states_at_300_K_per_cm3": 2.8e+19, "conduction_bottom_at": "near k = (0, 0, 1)", "distance_to_the_next_conduction_band_eV": 0.1, "hole_mass_mₑ": 2.8, "hole_masses_by_direction_mₑ": {"in the ab plane": 2.5, "along c": 3.8}, "hole_density_of_states_mass_mₑ": 8.6, "effective_density_of_valence_states_at_300_K_per_cm3": 6.3e+20, "valence_top_at": "near k = (0.21, 0.4, 1)", "distance_to_the_next_valence_band_eV": 0.24}, "ground_state": {"method": "r²SCAN+rVV10", "program": "dft", "energy_above_hull_meV_per_atom": 0, "magnetic_order": "none"}, "run_times": {"this_property": ["r²SCAN+rVV10 single point with band energies, 2 runs (13 atoms, 50 k-points): 6 s (bands at 2 k-points) and 8 s (bands at 32 k-points) on 4 vCPUs (AMD EPYC).", "r²SCAN+rVV10 single point with band energies, 5 runs (13 atoms, 50 k-points): from 7 s (bands at 63 k-points) to 15 s (bands at 320 k-points) on 16 vCPUs (AMD EPYC), summing to 58 s.", "BoltzTraP2, band interpolation and Boltzmann transport (13 atoms, 4 bands, 514 irreducible k-points): 23 s on 4 vCPUs (AMD EPYC).", "Together these used 18 vCPU-minutes."]}}